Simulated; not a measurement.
{"formula": "Tl2PbIn2Br6", "space_group": "C2/m", "property": "effective masses", "method": {"name": "r²SCAN+rVV10 without spin–orbit coupling or phonons, as the bare bands' conductivity masses, averaged over each edge's carriers at 300 K", "program": "The DFT code and BoltzTraP2 26.3.1", "known_error": "Without spin–orbit coupling, masses in compounds of Tl, Pb, Bi, Po or At can be far off, and in our tests on two lead chalcogenides were about four times the measured ones or more."}, "notes": ["A carrier's mass is the harmonic mean over directions.", "The distance to the next band is the least at one k-point, among the states within 0.1 eV of the edge.", "Spin–orbit coupling on its heavy atoms can change the masses markedly.", "The remaining notes are on the crystal's structure and ground state.", "Without spin–orbit coupling, the gap in r²SCAN+rVV10 of a halide of Tl or Pb is typically about 10% too narrow.", "With spin–orbit coupling a gap in r²SCAN+rVV10 is usually too narrow, so it needn't be nearer the real one than the gap without."], "values": {"electron_mass_mₑ": 0.36, "electron_masses_by_direction_mₑ": {"at 4° from a": 0.32, "across that direction": 0.39}, "electron_density_of_states_mass_mₑ": 0.38, "effective_density_of_conduction_states_at_300_K_per_cm3": 5.8e+18, "conduction_bottom_at": "Γ", "distance_to_the_next_conduction_band_eV": 0.53, "hole_mass_mₑ": 0.62, "hole_masses_by_direction_mₑ": {"at 16° from the normal to the bc plane": 0.4, "at 16° from c": 0.62, "along b": 1.3}, "hole_density_of_states_mass_mₑ": 1.0, "effective_density_of_valence_states_at_300_K_per_cm3": 2.5e+19, "valence_top_at": "Γ", "distance_to_the_next_valence_band_eV": 0.27}, "structure": {"cell": {"a": 8.464, "b": 12.74, "c": 7.811, "beta": 105.07}, "sites": [["Tl", "4g", 0, 0.3555, 0], ["Pb", "2a", 0, 0, 0], ["In", "4h", 0, 0.1874, 0.5], ["Br", "4i", 0.1969, 0, 0.7214], ["Br", "8j", 0.2172, 0.1661, 0.2159]], "relaxed_in": "r²SCAN+rVV10", "starting_structure": "a calculated one from the Alexandria database"}, "ground_state": {"method": "r²SCAN+rVV10", "program": "dft", "energy_above_hull_meV_per_atom": 63, "magnetic_order": "none"}, "run_times": {"this_property": ["r²SCAN+rVV10 single point with band energies, 6 runs (11 atoms, 3×3×3 k-mesh): from 8 s (bands at 48 k-points) to 26 s (bands at 320 k-points) on 16 vCPUs (Intel Xeon), summing to 1.8 min.", "BoltzTraP2, band interpolation and Boltzmann transport (11 atoms, 3 bands, 664 irreducible k-points): 22 s on 4 vCPUs (AMD EPYC).", "Together these used 30 vCPU-minutes."]}}